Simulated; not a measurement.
{"formula": "MgSc2VO6", "space_group": "P1", "property": "band gap", "method": {"name": "HSE06, without phonons or spin–orbit coupling", "program": "dft", "known_error": "In our tests on seven magnetic oxides of Ti or V, HSE06's gap was 0.9 to 2.2 eV wider than the measured one."}, "notes": ["The least direct gap is taken within one spin.", "Excitations within a partly filled d shell can absorb light far below this gap.", "Coordinates of k are in the reciprocal axes of the conventional cell.", "The remaining notes are on the crystal's structure and ground state.", "r²SCAN+U can choose the wrong magnetic order, or give one to a crystal that really has none.", "A U can give moments to a compound with one d electron that really has none, as it does the metal SrVO₃, and VO₂, whose ions really pair."], "structure": {"cell": {"a": 5.155, "b": 5.207, "c": 5.49, "alpha": 90.91, "beta": 117.41, "gamma": 119.74}, "sites": [["Mg", "1a", 0, 0, 0], ["Sc", "1a", 0.5709, 0.2808, 0.8585], ["Sc", "1a", 0.5779, 0.7922, 0.3577], ["V", "1a", 0.9871, 0.4905, 0.48], ["O", "1a", 0.0852, 0.2147, 0.6775], ["O", "1a", 0.0848, 0.3888, 0.1969], ["O", "1a", 0.472, 0.8614, 0.6815], ["O", "1a", 0.4968, 0.106, 0.1851], ["O", "1a", 0.8098, 0.6931, 0.1898], ["O", "1a", 0.8282, 0.5911, 0.6726]], "relaxed_in": "r²SCAN+U (U = 1 eV on V)", "starting_structure": "a calculated one from the Alexandria database"}, "values": {"band_gap_eV": 2.99, "gap_type": "indirect", "valence_top_at": "zone-boundary point k = (0.5, −0.5, 0)", "conduction_bottom_at": "zone-boundary point k = (−0.5, 0.5, 0.5)", "least_direct_gap_eV": 3.06, "least_direct_gap_at": "zone-boundary point k = (0.5, −0.5, 0)", "sizes_of_the_largest_moments_within_atomic_spheres_μB": {"V": 0.76}}, "ground_state": {"method": "r²SCAN+U", "program": "dft", "energy_above_hull_meV_per_atom": 49, "band_gap_eV": 1.33, "magnetic_order": "ferromagnetic"}, "notes_on_the_results": {"notes": ["Both edges belong to the majority spin."]}, "run_times": {"this_property": ["HSE06 single point with band energies (10 atoms, 4×4×4 k-mesh, bands at 2 k-points, spin-polarised): 42 s on 16 vCPUs (AMD EPYC)."]}}